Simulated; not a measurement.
{"formula": "InTeSe", "space_group": "P2_1/c", "property": "relaxed structure and formation energy", "method": {"name": "r²SCAN+rVV10", "program": "dft", "known_error": "On layered crystals in our tests, it missed measured formation enthalpies by 0.08 eV per atom and volumes by 1.9% on average. Its competing phases and elements may have used any of our builds. Put on one zero, their energies agreed within 0.13 meV per atom in nine of ten, but about one magnetic run in fifty ended in another state."}, "notes": ["A learned potential took the relaxation's first steps, and DFT finished it. No distortion of lower symmetry was looked for, except any that an order of spins or orbitals brings, so the crystal may be unstable against one.", "The values with spin–orbit coupling rest on a further run, with no atom moved. All the others leave it out.", "The hull is built from a list of measured and predicted phases of these elements, in the same method. Most of those were relaxed by a learned potential and then loosely by DFT, which in a few left the potential's cell as it was.", "The formation energy is relative to fcc In, trigonal Te and trigonal Se.", "Our list of phases has no other structure of this formula, so none was compared.", "Without spin–orbit coupling, a narrow gap in r²SCAN+rVV10 of a compound of Sb, Te, Hg or Tl can be too wide as well as too narrow."], "values": {"formation_energy_eV_per_atom": -0.39, "energy_above_hull_meV_per_atom": 105, "cohesive_energy_eV_per_atom": 3.01, "band_gap_eV": 1.03, "gap_is_direct": false, "least_direct_gap_eV": 1.19, "density_g_per_cm3": 5.8, "volume_Å3_per_atom": 30.66, "magnetic_order": "none", "formation_energy_with_spin_orbit_eV_per_atom": -0.388, "band_gap_with_spin_orbit_eV": 1.02, "least_direct_gap_with_spin_orbit_eV": 1.14, "dimensions_of_bonding": 2, "is_polar": false, "nearest_neighbours_Å": {"Se–Se": 2.59, "In–Se": 2.68, "In–Te": 2.77}, "neighbours": {"In": "2 Se at 2.68 and 2.73 Å and 2 Te at 2.77 and 2.78 Å [InSe₂Te₂ tetrahedron, angles 103 to 116°]", "Te": "2 In at 2.77 and 2.78 Å (89° apart) and 1 Se at 3.20 Å", "Se": "1 Se at 2.59 Å, 2 In at 2.68 and 2.73 Å and 1 Te at 3.20 Å"}, "shortest_distances_of_other_pairs_Å": {"In–In": 3.88}, "lowest_mixture_of_other_formulas": [{"formula": "In2Se3", "space_group": "I4_1/amd", "share_of_atoms": 0.556, "formation_energy_eV_per_atom": -0.674, "structure_is_by_analogy": true}, {"formula": "In2Te5", "space_group": "I4/m", "share_of_atoms": 0.389, "formation_energy_eV_per_atom": -0.309, "structure_is_by_analogy": true}, {"formula": "Te", "share_of_atoms": 0.056}], "energy_above_that_mixture_meV_per_atom": 105}, "structure": {"cell": {"a": 8.142, "b": 6.38, "c": 7.414, "beta": 107.22}, "sites": [["In", "4e", 0.1875, 0.159, 0.3659], ["Te", "4e", 0.357, 0.0284, 0.7305], ["Se", "4e", 0.0991, 0.6417, 0.6013]], "relaxed_in": "r²SCAN+rVV10", "before_relaxation": {"source": "a calculated one from the Alexandria database", "space_group": "P2_1/c", "cell": {"a": 8.684, "b": 6.37, "c": 7.627, "beta": 109.63}, "sites": [["In", "4e", 0.1806, 0.1643, 0.3709], ["Te", "4e", 0.3466, 0.0306, 0.7375], ["Se", "4e", 0.0959, 0.6425, 0.6063]]}}, "notes_on_the_results": {"notes": ["Through its 2 Te and 2 Se, In shares corners with 4 In (In–Te/Se–In 89 to 109°).", "The strongest bonds, judged by their lengths, form layers, and the shortest contact between those is Te–Te at 3.91 Å.", "No moments survive from a start with parallel spins.", "The band gap is indirect, from a point near k = (0.5, 0.48, −0.04) to a point near k = (0, 0.19, 0). The least direct gap lies at a point near k = (0, 0.2, 0). Here k is in the reciprocal axes of the conventional cell."]}, "run_times": {"relaxation_and_ground_state": ["The learned potential PET-MAD, first guess at the structure, which DFT may not use (12 atoms): 12 s on 4 vCPUs (Intel Xeon).", "r²SCAN+rVV10 single point, 2 runs (12 atoms): 7 s (3×3×3 k-mesh) and 21 s (24 k-points, spin-polarised) on 4 vCPUs.", "r²SCAN+rVV10 relaxation, 2 runs (12 atoms): 38 s (24 k-points, 11 steps) and 3.2 min (120 k-points, 7 steps) on 4 vCPUs (AMD EPYC).", "r²SCAN+rVV10 single point with band energies, 4 runs (12 atoms, 24 k-points): from 18 s (bands at 63 k-points) to 32 s (bands at 85 k-points) on 4 vCPUs (Intel Xeon 6975P-C), summing to 95 s.", "r²SCAN+rVV10+SOC single point with band energies (12 atoms, 3×3×3 k-mesh, bands at 15 k-points): 16 s on 16 vCPUs (Intel Xeon).", "Together these used 29 vCPU-minutes."]}}